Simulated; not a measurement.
{"formula": "K2PuSnBr8", "space_group": "P2/m", "property": "relaxed structure and formation energy", "method": {"name": "r²SCAN+rVV10", "program": "dft", "known_error": "On compounds of Pa to Cm in our tests, with or without rVV10, it missed over 50 measured formation enthalpies by 0.07 to 0.08 eV per atom and 147 volumes by 2.2% on average."}, "notes": ["A learned potential took the relaxation's first steps, and DFT finished it. No distortion of lower symmetry was looked for, except any that an order of spins or orbitals brings, so the crystal may be unstable against one.", "The values with spin–orbit coupling rest on a further run, with no atom moved and the spins started along c. All the others leave it out. With Pa to Cm we haven't tested the coupling's effect on the formation energy against measurement, and it can differ much between functionals and between programs.", "The hull is built from a list of measured and predicted phases of these elements, in the same method. Most of those were relaxed by a learned potential and then loosely by DFT, which in a few left the potential's cell as it was.", "In our tests the cohesive energies of Th to Cm missed by up to 1 eV per atom.", "The density takes Pu's mass number as 244.", "A label such as Br1 counts that element's sites, in the structure's order.", "Our list of phases has no other structure of this formula, so none was compared.", "A partly filled 5f shell has several states in r²SCAN, and a calculation can end in one that is up to 0.1 eV per atom above the lowest, with another gap and another ranking of the magnetic orders.", "The moments on plutonium are the spins alone, without the orbital moment, which opposes the spin and is usually as large or larger. The real moments on plutonium, and their order, may be quite different, or they may vanish. With five 5f electrons plutonium's real moment is about 1 μB at most, and with six it is zero, so a larger spin here doesn't mean a larger real moment.", "Plutonium has no stable isotope, so this crystal is radioactive.", "Its gap is called direct or indirect in the zone of the magnetic cell, which is twice as large as the crystal's primitive cell and folds its bands. r²SCAN puts the filled 5f levels of plutonium too high and the empty ones too low, so the real gap may be much wider than r²SCAN's, as it was by 1.5 to 2 eV in our tests of three dioxides.", "r²SCAN+rVV10 can choose the wrong magnetic order, or give one to a crystal that really has none."], "values": {"formation_energy_eV_per_atom": -1.493, "energy_above_hull_meV_per_atom": 115, "cohesive_energy_eV_per_atom": 3.23, "band_gap_eV": 0.22, "gap_is_direct": false, "least_direct_gap_eV": 0.25, "density_g_per_cm3": 4.11, "volume_Å3_per_atom": 36.4, "magnetic_order": "antiferromagnetic", "kind_of_order_is_decided_in_this_method": true, "net_moment_μB_per_formula_unit": 0.0, "formation_energy_with_spin_orbit_eV_per_atom": -1.49, "band_gap_with_spin_orbit_eV": 0.2, "dimensions_of_bonding": 3, "is_polar": false, "nearest_neighbours_Å": {"Pu–Br": 2.77, "Sn–Br": 2.77, "K–Br": 3.15}, "neighbours": {"K": "6 Br (2 at 3.15, 2 at 3.19 and 2 at 3.31 Å) [KBr₆ octahedron]", "Pu": "6 Br (2 at 2.77 and 4 at 2.84 Å) [PuBr₆ octahedron, angles 82 to 98°]", "Sn": "6 Br (2 at 2.77 and 4 at 2.94 Å) [SnBr₆ octahedron, angles 79 to 101°]", "Br1": "1 Pu at 2.77 Å and 2 K at 3.19 Å", "Br2": "1 Sn at 2.77 Å and 2 K at 3.15 Å", "Br3": "1 Pu at 2.84 Å, 1 Sn at 2.94 Å and 1 K at 3.31 Å"}, "lowest_mixture_of_other_formulas": [{"formula": "K2SnBr6", "space_group": "P2_1/c", "share_of_atoms": 0.375, "formation_energy_eV_per_atom": -1.362, "structure_is_from": "the Materials Project"}, {"formula": "K2PuBr5", "space_group": "Pnma", "share_of_atoms": 0.25, "formation_energy_eV_per_atom": -2.012, "structure_is_by_analogy": true}, {"formula": "PuBr3", "space_group": "C2/m", "share_of_atoms": 0.208, "formation_energy_eV_per_atom": -1.936, "structure_is_from": "the Materials Project"}, {"formula": "KSn2Br5", "space_group": "I4/mcm", "share_of_atoms": 0.167, "formation_energy_eV_per_atom": -1.143, "structure_is_from": "the Materials Project"}], "energy_above_that_mixture_meV_per_atom": 115}, "structure": {"cell": {"a": 6.777, "b": 8.805, "c": 7.322, "beta": 91.42}, "sites": [["K", "2i", 0, 0.2533, 0], ["Pu", "1g", 0.5, 0, 0.5], ["Sn", "1h", 0.5, 0.5, 0.5], ["Br", "2m", 0.2829, 0, 0.1751], ["Br", "2n", 0.2842, 0.5, 0.1741], ["Br", "4o", 0.2623, 0.2429, 0.6246]], "relaxed_in": "r²SCAN+rVV10", "before_relaxation": {"source": "a calculated one from the Alexandria database", "space_group": "P2/m", "cell": {"a": 7.039, "b": 9.061, "c": 7.546, "beta": 92.92}, "sites": [["K", "2i", 0, 0.2528, 0], ["Pu", "1g", 0.5, 0, 0.5], ["Sn", "1h", 0.5, 0.5, 0.5], ["Br", "2m", 0.2845, 0, 0.1838], ["Br", "2n", 0.2688, 0.5, 0.1798], ["Br", "4o", 0.2788, 0.2323, 0.6267]]}}, "notes_on_the_results": {"notes": ["Through its 6 Br, Pu shares edges with 2 Sn. Through its 6 Br, Sn shares edges with 2 Pu. That count leaves out K.", "The formation energy is relative to bcc K, distorted δ-Pu (not its usual form, antiferromagnetic in r²SCAN+rVV10, unlike the real metal), grey Sn and solid Br₂.", "Spin–orbit coupling changes the gap by at most a third, and on average narrows the direct gaps by under a third of the least one, so the bands are taken not to be inverted by it."]}, "run_times": {"relaxation_and_ground_state": ["The learned potential PET-OMat, first guess at the structure, which DFT may not use (12 atoms): 8 s on 4 vCPUs (AMD EPYC).", "r²SCAN+rVV10 single point (12 atoms, 24 k-points, spin-polarised): 3.5 min on 4 vCPUs (Intel Xeon).", "r²SCAN+rVV10 single point, 12 runs (spin-polarised, light settings): from 25 s (12 atoms, 48 k-points) to 3.0 min (24 atoms, 24 k-points) on 16 vCPUs, summing to 14 min.", "r²SCAN+rVV10 relaxation, 5 runs (spin-polarised): from 84 s (12 atoms, 240 k-points, 2 steps) to 12 min (24 atoms, 120 k-points, 5 steps) on 16 vCPUs, summing to 26 min.", "r²SCAN+rVV10 single point with band energies, 4 runs (24 atoms, spin-polarised): from 57 s (16 k-points, bands at 12 k-points) to 6.1 min (120 k-points, bands at 72 k-points) on 16 vCPUs, summing to 15 min.", "r²SCAN+rVV10+SOC single point with band energies, 2 runs (24 atoms, 16 k-points): 17 min (bands at 12 k-points) and 80 min (with a search for the band edges over many further k-points) on 16 vCPUs.", "Together these used 41 vCPU-hours."]}}